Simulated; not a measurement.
{"material": "amorphous Al₀.₈Ge₀.₂O₁.₆ on GaN", "family": "amorphous insulators on GaN and silicon carbide", "design": {"channel": "GaN", "host": "Al", "guest": "Ge", "share": 0.2, "nitrogen": 0}, "what": "one periodic stack of amorphous Al₀.₈Ge₀.₂O₁.₆ and GaN(0001), with two interfaces", "formula": "Al40Ga120Ge10H18N120O89", "method": "Quenched from the melt with the learned potential PET-MAD, and partly relaxed in r²SCAN with the channel's inner planes held. The barriers use this stack's line-up, HSE06 edges for the channel, and dielectric-dependent PBE0 edges for the vibrating glass. The channel is two mirrored halves, whose backs are capped with hydrogen and face each other across a gap.", "check_against_measurements": {"summary": "Barriers for holes were compared with 18 photoemission values from three groups, mostly of simple oxides on GaN. A change of insulator within one group's values was 0.63 eV off, against 1.03 eV for predicting no change, but among the metal oxides alone it was hardly better than predicting no change. Barriers for electrons failed the same check (1.6 eV off, no better than no change), and oxynitrides, the interface's own dipole and the other properties are unchecked.", "properties": {"barrier for holes": {"bar": "missed, with an error in a change of 0.63 eV, where 0.5 was allowed and predicting no change gives 1.03", "least_change_taken_as_resolved": "0.65 eV"}}, "failed": {"barrier for electrons": "an error in a change of 1.63 eV, against a bar of 0.50 and 1.60 for predicting no change"}}, "known_limit": "Against 12 measured cases on GaN and SiC, ten of this method's conduction edges were within about 0.8 eV, as often high as low. MgO's was about 3 eV too low, and that of an oxide of Al and Ti 1.5 eV too high. So a change in the barrier for electrons between insulators was no better than predicting none.", "caveats": ["By our own rule, a cell is partly crystallised if its cations' strongest Bragg peak is over half a perfect crystal's. Glassy ones have 0.15 to 0.4 of it, and some lie between.", "The hybrid's gaps of these glasses can miss those of real films by about 2 eV either way. Silica's is 9.9 eV against a measured 8.9 (Afanas'ev and Stesmans, 2000), and MgO's barriers on GaN are 2.3 eV for holes and 0.1 for electrons, against a measured 1.2 and 2.8 (Supardan and colleagues, 2019)."], "against_photoemission": "This very pair wasn't compared. In the check's Al₂O₃ on GaN, the insulator's conduction edge over the channel's valence edge is 0.13 eV above the median of 3 series of measurements (whose values span 0.8 eV), and the barrier for holes is within 0.1 eV of the median of 2 series of measurements (whose values span 0.8 eV). This design may miss by another amount.", "quench_ps": 13.8, "partly_crystallised": false, "strongest_bragg_peak_of_the_cations": 0.256, "barriers_ev": {"electrons": 2.781, "holes": 0.86}, "r2scan_gap_at_one_k_point_ev": 0.912, "largest_force_left_ev_angstrom": 0.102, "structure_from_learned_potential": {"lattice_angstrom": [[9.567, 5.524, 0.0], [-9.567, 5.524, 0.0], [0.0, 0.0, 47.744]], "sites_fractional": [["Ga", 0.0016, 0.4998, 0.5874], ["Ga", 0.1685, 0.8283, 0.5858], ["Ga", 0.9993, 0.0008, 0.5858], ["Ga", 0.1721, 0.3348, 0.5888], ["Ga", 0.3272, 0.6579, 0.59], ["Ga", 0.3288, 0.163, 0.586], ["Ga", 0.5016, 0.4986, 0.5875], ["Ga", 0.6677, 0.8299, 0.5868], ["Ga", 0.497, 0.0018, 0.5875], ["Ga", 0.6678, 0.3282, 0.5881], ["Ga", 0.8272, 0.6601, 0.5873], ["Ga", 0.8287, 0.1621, 0.5869], ["N", 0.1669, 0.6616, 0.5732], ["N", 0.3315, 0.9984, 0.5728], ["N", 0.1653, 0.1674, 0.5731], ["N", 0.335, 0.4989, 0.5741], ["N", 0.4965, 0.8304, 0.5772], ["N", 0.5006, 0.3297, 0.5756], ["N", 0.6653, 0.6644, 0.573], ["N", 0.8313, 0.9978, 0.5731], ["N", 0.6648, 0.1635, 0.5733], ["N", 0.8329, 0.4958, 0.5739], ["N", 0.9984, 0.83, 0.5758], ["N", 0.0005, 0.3303, 0.5763], ["Ga", 0.1671, 0.6656, 0.5329], ["Ga", 0.3334, 0.0, 0.5326], ["Ga", 0.1667, 0.1675, 0.5328], ["Ga", 0.3334, 0.5001, 0.5335], ["Ga", 0.4988, 0.8324, 0.5343], ["Ga", 0.5007, 0.3333, 0.5337], ["Ga", 0.6664, 0.6663, 0.5328], ["Ga", 0.8329, 0.9998, 0.5327], ["Ga", 0.6663, 0.1665, 0.5329], ["Ga", 0.8334, 0.4993, 0.5333], ["Ga", 0.9996, 0.8325, 0.5336], ["Ga", 0.0006, 0.3331, 0.534], ["N", 0.0, 0.5, 0.5199], ["N", 0.1667, 0.8333, 0.5199], ["N", 0.0, 0.0, 0.5199], ["N", 0.1667, 0.3333, 0.5199], ["N", 0.3333, 0.6667, 0.5199], ["N", 0.3333, 0.1667, 0.5199], ["N", 0.5, 0.5, 0.5199], ["N", 0.6667, 0.8333, 0.5199], ["N", 0.5, 0.0, 0.5199], ["N", 0.6667, 0.3333, 0.5199], ["N", 0.8333, 0.6667, 0.5199], ["N", 0.8333, 0.1667, 0.5199], ["Ga", 0.0, 0.5, 0.4789], ["Ga", 0.1667, 0.8333, 0.4789], ["Ga", 0.0, 0.0, 0.4789], ["Ga", 0.1667, 0.3333, 0.4789], ["Ga", 0.3333, 0.6667, 0.4789], ["Ga", 0.3333, 0.1667, 0.4789], ["Ga", 0.5, 0.5, 0.4789], ["Ga", 0.6667, 0.8333, 0.4789], ["Ga", 0.5, 0.0, 0.4789], ["Ga", 0.6667, 0.3333, 0.4789], ["Ga", 0.8333, 0.6667, 0.4789], ["Ga", 0.8333, 0.1667, 0.4789], ["N", 0.1667, 0.6667, 0.4655], ["N", 0.3333, 1.0, 0.4655], ["N", 0.1667, 0.1667, 0.4655], ["N", 0.3333, 0.5, 0.4655], ["N", 0.5, 0.8333, 0.4655], ["N", 0.5, 0.3333, 0.4655], ["N", 0.6667, 0.6667, 0.4655], ["N", 0.8333, 1.0, 0.4655], ["N", 0.6667, 0.1667, 0.4655], ["N", 0.8333, 0.5, 0.4655], ["N", 0.0, 0.8333, 0.4655], ["N", 1.0, 0.3333, 0.4655], ["Ga", 0.1667, 0.6667, 0.4245], ["Ga", 0.3333, 1.0, 0.4245], ["Ga", 0.1667, 0.1667, 0.4245], ["Ga", 0.3333, 0.5, 0.4245], ["Ga", 0.5, 0.8333, 0.4245], ["Ga", 0.5, 0.3333, 0.4245], ["Ga", 0.6667, 0.6667, 0.4245], ["Ga", 0.8333, 1.0, 0.4245], ["Ga", 0.6667, 0.1667, 0.4245], ["Ga", 0.8333, 0.5, 0.4245], ["Ga", 0.0, 0.8333, 0.4245], ["Ga", 1.0, 0.3333, 0.4245], ["N", 0.0, 0.5, 0.4111], ["N", 0.1667, 0.8333, 0.4111], ["N", 0.0, 0.0, 0.4111], ["N", 0.1667, 0.3333, 0.4111], ["N", 0.3333, 0.6667, 0.4111], ["N", 0.3333, 0.1667, 0.4111], ["N", 0.5, 0.5, 0.4111], ["N", 0.6667, 0.8333, 0.4111], ["N", 0.5, 0.0, 0.4111], ["N", 0.6667, 0.3333, 0.4111], ["N", 0.8333, 0.6667, 0.4111], ["N", 0.8333, 0.1667, 0.4111], ["Ga", 0.0, 0.5, 0.3701], ["Ga", 0.1667, 0.8333, 0.3701], ["Ga", 0.0, 0.0, 0.3701], ["Ga", 0.1667, 0.3333, 0.3701], ["Ga", 0.3333, 0.6667, 0.3701], ["Ga", 0.3333, 0.1667, 0.3701], ["Ga", 0.5, 0.5, 0.3701], ["Ga", 0.6667, 0.8333, 0.3701], ["Ga", 0.5, 0.0, 0.3701], ["Ga", 0.6667, 0.3333, 0.3701], ["Ga", 0.8333, 0.6667, 0.3701], ["Ga", 0.8333, 0.1667, 0.3701], ["N", 0.1667, 0.6667, 0.3567], ["N", 0.3333, 1.0, 0.3567], ["N", 0.1667, 0.1667, 0.3567], ["N", 0.3333, 0.5, 0.3567], ["N", 0.5, 0.8333, 0.3567], ["N", 0.5, 0.3333, 0.3567], ["N", 0.6667, 0.6667, 0.3567], ["N", 0.8333, 1.0, 0.3567], ["N", 0.6667, 0.1667, 0.3567], ["N", 0.8333, 0.5, 0.3567], ["N", 0.0, 0.8333, 0.3567], ["N", 1.0, 0.3333, 0.3567], ["H", 0.3333, 1.0, 0.3353], ["H", 0.1667, 0.1667, 0.3353], ["H", 0.3333, 0.5, 0.3353], ["H", 0.5, 0.8333, 0.3353], ["H", 0.6667, 0.6667, 0.3353], ["H", 0.6667, 0.1667, 0.3353], ["H", 0.8333, 0.5, 0.3353], ["H", 0.0, 0.8333, 0.3353], ["H", 1.0, 0.3333, 0.3353], ["Ga", 0.002, 0.5035, 1.0], ["Ga", 0.1686, 0.8398, 0.0009], ["Ga", 0.9983, 0.9978, 0.0018], ["Ga", 0.169, 0.3352, 0.0006], ["Ga", 0.3346, 0.6683, 0.0004], ["Ga", 0.3372, 0.1702, 0.0003], ["Ga", 0.5045, 0.5025, 0.0017], ["Ga", 0.6698, 0.8365, 0.0012], ["Ga", 0.4998, 0.0052, 0.9988], ["Ga", 0.6738, 0.3282, 0.9969], ["Ga", 0.8408, 0.6698, 0.9984], ["Ga", 0.8314, 0.1618, 0.0029], ["N", 0.1699, 0.6714, 0.0132], ["N", 0.3364, 0.0052, 0.014], ["N", 0.1683, 0.1682, 0.0127], ["N", 0.3353, 0.5013, 0.0142], ["N", 0.5001, 0.8365, 0.0125], ["N", 0.5072, 0.3353, 0.0122], ["N", 0.6724, 0.6681, 0.0128], ["N", 0.8345, 0.9971, 0.016], ["N", 0.6656, 0.1646, 0.0147], ["N", 0.8341, 0.5002, 0.0122], ["N", 0.0006, 0.8331, 0.0146], ["N", 0.0019, 0.3347, 0.0126], ["Ga", 0.1672, 0.6676, 0.0543], ["Ga", 0.3344, 0.0008, 0.0546], ["Ga", 0.167, 0.1667, 0.0544], ["Ga", 0.3337, 0.5004, 0.0548], ["Ga", 0.5001, 0.8346, 0.054], ["Ga", 0.502, 0.3333, 0.0538], ["Ga", 0.6685, 0.6672, 0.0542], ["Ga", 0.8333, 0.9993, 0.0557], ["Ga", 0.6657, 0.1665, 0.0547], ["Ga", 0.8326, 0.4998, 0.0536], ["Ga", 0.9996, 0.8326, 0.0548], ["Ga", 0.0003, 0.3338, 0.0543], ["N", 0.0, 0.5, 0.0678], ["N", 0.1667, 0.8333, 0.0678], ["N", 0.0, 0.0, 0.0678], ["N", 0.1667, 0.3333, 0.0678], ["N", 0.3333, 0.6667, 0.0678], ["N", 0.3333, 0.1667, 0.0678], ["N", 0.5, 0.5, 0.0678], ["N", 0.6667, 0.8333, 0.0678], ["N", 0.5, 0.0, 0.0678], ["N", 0.6667, 0.3333, 0.0678], ["N", 0.8333, 0.6667, 0.0678], ["N", 0.8333, 0.1667, 0.0678], ["Ga", 0.0, 0.5, 0.1088], ["Ga", 0.1667, 0.8333, 0.1088], ["Ga", 0.0, 0.0, 0.1088], ["Ga", 0.1667, 0.3333, 0.1088], ["Ga", 0.3333, 0.6667, 0.1088], ["Ga", 0.3333, 0.1667, 0.1088], ["Ga", 0.5, 0.5, 0.1088], ["Ga", 0.6667, 0.8333, 0.1088], ["Ga", 0.5, 0.0, 0.1088], ["Ga", 0.6667, 0.3333, 0.1088], ["Ga", 0.8333, 0.6667, 0.1088], ["Ga", 0.8333, 0.1667, 0.1088], ["N", 0.1667, 0.6667, 0.1222], ["N", 0.3333, 1.0, 0.1222], ["N", 0.1667, 0.1667, 0.1222], ["N", 0.3333, 0.5, 0.1222], ["N", 0.5, 0.8333, 0.1222], ["N", 0.5, 0.3333, 0.1222], ["N", 0.6667, 0.6667, 0.1222], ["N", 0.8333, 1.0, 0.1222], ["N", 0.6667, 0.1667, 0.1222], ["N", 0.8333, 0.5, 0.1222], ["N", 0.0, 0.8333, 0.1222], ["N", 1.0, 0.3333, 0.1222], ["Ga", 0.1667, 0.6667, 0.1632], ["Ga", 0.3333, 1.0, 0.1632], ["Ga", 0.1667, 0.1667, 0.1632], ["Ga", 0.3333, 0.5, 0.1632], ["Ga", 0.5, 0.8333, 0.1632], ["Ga", 0.5, 0.3333, 0.1632], ["Ga", 0.6667, 0.6667, 0.1632], ["Ga", 0.8333, 1.0, 0.1632], ["Ga", 0.6667, 0.1667, 0.1632], ["Ga", 0.8333, 0.5, 0.1632], ["Ga", 0.0, 0.8333, 0.1632], ["Ga", 1.0, 0.3333, 0.1632], ["N", 0.0, 0.5, 0.1766], ["N", 0.1667, 0.8333, 0.1766], ["N", 0.0, 0.0, 0.1766], ["N", 0.1667, 0.3333, 0.1766], ["N", 0.3333, 0.6667, 0.1766], ["N", 0.3333, 0.1667, 0.1766], ["N", 0.5, 0.5, 0.1766], ["N", 0.6667, 0.8333, 0.1766], ["N", 0.5, 0.0, 0.1766], ["N", 0.6667, 0.3333, 0.1766], ["N", 0.8333, 0.6667, 0.1766], ["N", 0.8333, 0.1667, 0.1766], ["Ga", 0.0, 0.5, 0.2176], ["Ga", 0.1667, 0.8333, 0.2176], ["Ga", 0.0, 0.0, 0.2176], ["Ga", 0.1667, 0.3333, 0.2176], ["Ga", 0.3333, 0.6667, 0.2176], ["Ga", 0.3333, 0.1667, 0.2176], ["Ga", 0.5, 0.5, 0.2176], ["Ga", 0.6667, 0.8333, 0.2176], ["Ga", 0.5, 0.0, 0.2176], ["Ga", 0.6667, 0.3333, 0.2176], ["Ga", 0.8333, 0.6667, 0.2176], ["Ga", 0.8333, 0.1667, 0.2176], ["N", 0.1667, 0.6667, 0.231], ["N", 0.3333, 1.0, 0.231], ["N", 0.1667, 0.1667, 0.231], ["N", 0.3333, 0.5, 0.231], ["N", 0.5, 0.8333, 0.231], ["N", 0.5, 0.3333, 0.231], ["N", 0.6667, 0.6667, 0.231], ["N", 0.8333, 1.0, 0.231], ["N", 0.6667, 0.1667, 0.231], ["N", 0.8333, 0.5, 0.231], ["N", 0.0, 0.8333, 0.231], ["N", 1.0, 0.3333, 0.231], ["H", 0.3333, 1.0, 0.2524], ["H", 0.1667, 0.1667, 0.2524], ["H", 0.3333, 0.5, 0.2524], ["H", 0.5, 0.8333, 0.2524], ["H", 0.6667, 0.6667, 0.2524], ["H", 0.6667, 0.1667, 0.2524], ["H", 0.8333, 0.5, 0.2524], ["H", 0.0, 0.8333, 0.2524], ["H", 1.0, 0.3333, 0.2524], ["Al", 0.4511, 0.2929, 0.7735], ["O", 0.5121, 0.9168, 0.7567], ["O", 0.3378, 0.647, 0.9609], ["O", 0.7353, 0.2229, 0.6795], ["Ge", 0.1459, 0.2727, 0.7587], ["Al", 0.165, 0.6696, 0.6442], ["O", 0.5082, 0.6977, 0.9126], ["O", 0.7778, 0.606, 0.6243], ["Al", 0.5505, 0.24, 0.8609], ["O", 0.492, 0.5712, 0.8619], ["Al", 0.2749, 0.889, 0.8305], ["O", 0.6064, 0.1511, 0.8859], ["Al", 0.0209, 0.8478, 0.8315], ["O", 0.394, 0.2755, 0.8639], ["O", 0.4058, 0.9168, 0.8063], ["O", 0.4561, 0.2764, 0.8096], ["O", 0.2202, 0.6489, 0.7344], ["O", 0.5067, 0.5206, 0.6256], ["O", 0.7949, 0.7369, 0.6702], ["O", 0.7258, 0.0491, 0.9211], ["Al", 0.8322, 0.9962, 0.639], ["Ge", 0.3452, 0.3487, 0.946], ["Al", 0.169, 0.8755, 0.8931], ["Al", 0.5037, 0.6742, 0.9469], ["O", 0.6556, 0.2326, 0.8318], ["O", 0.2938, 0.7462, 0.6734], ["O", 0.3352, 0.4042, 0.6778], ["O", 0.1606, 0.0052, 0.9209], ["O", 0.347, 0.1986, 0.9598], ["O", 0.1939, 0.9898, 0.8215], ["O", 0.7104, 0.3035, 0.961], ["O", 0.4865, 0.5078, 0.962], ["O", 0.0922, 0.3932, 0.7607], ["O", 0.8638, 0.4567, 0.9127], ["O", 0.7811, 0.1146, 0.6248], ["Al", 0.4731, 0.7922, 0.6769], ["O", 0.0282, 0.122, 0.775], ["O", 0.7287, 0.7617, 0.8694], ["Al", 0.738, 0.089, 0.8845], ["O", 0.8704, 0.8823, 0.9193], ["Ge", 0.7819, 0.5332, 0.7486], ["O", 0.1584, 0.9717, 0.754], ["O", 0.2773, 0.6016, 0.6276], ["O", 0.8787, 0.4548, 0.7348], ["O", 0.3592, 0.2018, 0.7153], ["O", 0.8584, 0.0453, 0.6741], ["Al", 0.8931, 0.8995, 0.8823], ["O", 0.4922, 0.0581, 0.6251], ["O", 0.8483, 0.4367, 0.808], ["O", 0.7828, 0.056, 0.7228], ["O", 0.9584, 0.9737, 0.9641], ["Al", 0.2984, 0.16, 0.8355], ["O", 0.0302, 0.7585, 0.7141], ["O", 0.5057, 0.6692, 0.6615], ["O", 0.1311, 0.5009, 0.9116], ["O", 0.5193, 0.8106, 0.7135], ["O", 0.0507, 0.7079, 0.6673], ["Al", 0.3506, 0.4017, 0.8756], ["O", 0.5879, 0.9704, 0.6661], ["O", 0.6428, 0.4221, 0.7718], ["O", 0.2135, 0.3323, 0.627], ["O", 0.2787, 0.1193, 0.6238], ["Al", 0.9926, 0.091, 0.81], ["O", 0.648, 0.632, 0.8108], ["O", 0.1285, 0.1657, 0.8348], ["O", 0.4884, 0.0367, 0.9601], ["Ge", 0.8832, 0.6697, 0.6885], ["O", 0.1149, 0.2199, 0.7217], ["Al", 0.5587, 0.7427, 0.879], ["Al", 0.8021, 0.9673, 0.9441], ["Al", 0.655, 0.3781, 0.8136], ["O", 0.2676, 0.9852, 0.6722], ["Al", 0.657, 0.1478, 0.6437], ["O", 0.4052, 0.0702, 0.8512], ["O", 0.1947, 0.3599, 0.9601], ["O", 0.7159, 0.8305, 0.6246], ["Al", 0.6735, 0.1392, 0.9472], ["Ge", 0.2592, 0.2554, 0.6976], ["O", 0.1212, 0.1295, 0.676], ["Al", 0.319, 0.9954, 0.6389], ["Ge", 0.6746, 0.6106, 0.8464], ["O", 0.5718, 0.9112, 0.873], ["O", 0.7494, 0.593, 0.7175], ["O", 0.0392, 0.8898, 0.8697], ["O", 0.0996, 0.7413, 0.8201], ["Ge", 0.9983, 0.85, 0.7419], ["O", 0.8653, 0.6711, 0.8384], ["O", 0.9965, 0.0431, 0.624], ["Ge", 0.9808, 0.4396, 0.8904], ["Al", 0.9589, 0.5799, 0.8313], ["Al", 0.1993, 0.8278, 0.6903], ["O", 0.7099, 0.3208, 0.6267], ["O", 0.8906, 0.6855, 0.9602], ["Al", 0.7228, 0.0635, 0.69], ["Al", 0.3177, 0.022, 0.9418], ["Al", 0.8553, 0.3814, 0.6974], ["O", 0.9183, 0.1946, 0.824], ["O", 0.7113, 0.8315, 0.7657], ["Al", 0.176, 0.5106, 0.9456], ["O", 0.1798, 0.3595, 0.8703], ["Al", 0.7737, 0.7703, 0.791], ["Al", 0.0758, 0.4864, 0.7333], ["O", 0.1762, 0.8985, 0.9647], ["O", 0.2231, 0.8272, 0.6224], ["Al", 0.1588, 0.1614, 0.64], ["O", 0.0014, 0.5334, 0.6259], ["O", 0.9187, 0.9169, 0.7215], ["O", 0.2646, 0.8322, 0.8666], ["O", 0.6555, 0.816, 0.9622], ["Al", 0.801, 0.2497, 0.813], ["O", 0.0424, 0.7454, 0.9182], ["O", 0.8838, 0.0466, 0.8724], ["O", 0.911, 0.903, 0.812], ["O", 0.0149, 0.5264, 0.8593], ["O", 0.8189, 0.4893, 0.6754], ["Al", 0.6588, 0.6686, 0.6444], ["Al", 0.3166, 0.0522, 0.7354], ["O", 0.4459, 0.1304, 0.7626], ["Al", 0.3743, 0.8, 0.7337], ["O", 0.8805, 0.7091, 0.7665], ["Al", 0.3583, 0.5031, 0.6459], ["Al", 0.6573, 0.9042, 0.7414], ["O", 0.3216, 0.9131, 0.7195], ["Al", 0.8329, 0.4935, 0.6384], ["O", 0.3216, 0.3263, 0.763], ["O", 0.7919, 0.1008, 0.9672], ["O", 0.02, 0.4067, 0.7003], ["Ge", 0.0134, 0.8725, 0.9405], ["Al", 0.444, 0.9733, 0.8786], ["Ge", 0.5189, 0.0357, 0.7829], ["Al", 0.9622, 0.0712, 0.7048], ["O", 0.3715, 0.3856, 0.9122], ["O", 0.8995, 0.2637, 0.8791], ["O", 0.3501, 0.9616, 0.9102], ["O", 0.0395, 0.5302, 0.9617], ["O", 0.6975, 0.147, 0.7844], ["Al", 0.945, 0.5855, 0.9376], ["O", 0.6515, 0.4381, 0.8491], ["Al", 0.0226, 0.2213, 0.8584]]}, "structure_after_r2scan": {"lattice_angstrom": [[9.567, 5.524, 0.0], [-9.567, 5.524, 0.0], [0.0, 0.0, 47.744]], "sites_fractional": [["Ga", 0.9993, 0.4982, 0.5876], ["Ga", 0.1667, 0.8267, 0.586], ["Ga", 0.997, 0.9993, 0.586], ["Ga", 0.1702, 0.3329, 0.5889], ["Ga", 0.3245, 0.6559, 0.5902], ["Ga", 0.3268, 0.1611, 0.5864], ["Ga", 0.4993, 0.4972, 0.5878], ["Ga", 0.6655, 0.8284, 0.587], ["Ga", 0.4951, 0.0005, 0.5877], ["Ga", 0.6663, 0.3266, 0.5883], ["Ga", 0.8248, 0.658, 0.5876], ["Ga", 0.8264, 0.16, 0.5873], ["N", 0.1649, 0.66, 0.5733], ["N", 0.3299, 0.997, 0.5729], ["N", 0.1635, 0.1654, 0.5732], ["N", 0.333, 0.4975, 0.5741], ["N", 0.4944, 0.829, 0.5772], ["N", 0.4989, 0.3283, 0.5757], ["N", 0.6633, 0.6629, 0.5731], ["N", 0.8294, 0.9963, 0.5731], ["N", 0.6631, 0.162, 0.5734], ["N", 0.8309, 0.4941, 0.5738], ["N", 0.9965, 0.8285, 0.5759], ["N", 0.9984, 0.3286, 0.5764], ["Ga", 0.1669, 0.6654, 0.5331], ["Ga", 0.3334, 1.0, 0.5327], ["Ga", 0.1665, 0.1673, 0.5329], ["Ga", 0.3333, 0.5, 0.5337], ["Ga", 0.4985, 0.8323, 0.5345], ["Ga", 0.5004, 0.3331, 0.5339], ["Ga", 0.6662, 0.6661, 0.533], ["Ga", 0.8326, 0.9997, 0.5328], ["Ga", 0.6662, 0.1664, 0.5331], ["Ga", 0.8331, 0.4991, 0.5334], ["Ga", 0.9993, 0.8324, 0.5338], ["Ga", 0.0003, 0.3328, 0.5342], ["N", 0.0, 0.5, 0.5199], ["N", 0.1667, 0.8333, 0.5199], ["N", 0.0, 0.0, 0.5199], ["N", 0.1667, 0.3333, 0.5199], ["N", 0.3333, 0.6667, 0.5199], ["N", 0.3333, 0.1667, 0.5199], ["N", 0.5, 0.5, 0.5199], ["N", 0.6667, 0.8333, 0.5199], ["N", 0.5, 0.0, 0.5199], ["N", 0.6667, 0.3333, 0.5199], ["N", 0.8333, 0.6667, 0.5199], ["N", 0.8333, 0.1667, 0.5199], ["Ga", 0.0, 0.5, 0.4789], ["Ga", 0.1667, 0.8333, 0.4789], ["Ga", 0.0, 0.0, 0.4789], ["Ga", 0.1667, 0.3333, 0.4789], ["Ga", 0.3333, 0.6667, 0.4789], ["Ga", 0.3333, 0.1667, 0.4789], ["Ga", 0.5, 0.5, 0.4789], ["Ga", 0.6667, 0.8333, 0.4789], ["Ga", 0.5, 0.0, 0.4789], ["Ga", 0.6667, 0.3333, 0.4789], ["Ga", 0.8333, 0.6667, 0.4789], ["Ga", 0.8333, 0.1667, 0.4789], ["N", 0.1667, 0.6667, 0.4655], ["N", 0.3333, 1.0, 0.4655], ["N", 0.1667, 0.1667, 0.4655], ["N", 0.3333, 0.5, 0.4655], ["N", 0.5, 0.8333, 0.4655], ["N", 0.5, 0.3333, 0.4655], ["N", 0.6667, 0.6667, 0.4655], ["N", 0.8333, 1.0, 0.4655], ["N", 0.6667, 0.1667, 0.4655], ["N", 0.8333, 0.5, 0.4655], ["N", 0.0, 0.8333, 0.4655], ["N", 1.0, 0.3333, 0.4655], ["Ga", 0.1667, 0.6667, 0.4245], ["Ga", 0.3333, 1.0, 0.4245], ["Ga", 0.1667, 0.1667, 0.4245], ["Ga", 0.3333, 0.5, 0.4245], ["Ga", 0.5, 0.8333, 0.4245], ["Ga", 0.5, 0.3333, 0.4245], ["Ga", 0.6667, 0.6667, 0.4245], ["Ga", 0.8333, 1.0, 0.4245], ["Ga", 0.6667, 0.1667, 0.4245], ["Ga", 0.8333, 0.5, 0.4245], ["Ga", 0.0, 0.8333, 0.4245], ["Ga", 1.0, 0.3333, 0.4245], ["N", 0.0, 0.5, 0.4111], ["N", 0.1667, 0.8333, 0.4111], ["N", 0.0, 0.0, 0.4111], ["N", 0.1667, 0.3333, 0.4111], ["N", 0.3333, 0.6667, 0.4111], ["N", 0.3333, 0.1667, 0.4111], ["N", 0.5, 0.5, 0.4111], ["N", 0.6667, 0.8333, 0.4111], ["N", 0.5, 0.0, 0.4111], ["N", 0.6667, 0.3333, 0.4111], ["N", 0.8333, 0.6667, 0.4111], ["N", 0.8333, 0.1667, 0.4111], ["Ga", 0.0, 0.5, 0.3701], ["Ga", 0.1667, 0.8333, 0.3701], ["Ga", 0.0, 0.0, 0.3701], ["Ga", 0.1667, 0.3333, 0.3701], ["Ga", 0.3333, 0.6667, 0.3701], ["Ga", 0.3333, 0.1667, 0.3701], ["Ga", 0.5, 0.5, 0.3701], ["Ga", 0.6667, 0.8333, 0.3701], ["Ga", 0.5, 0.0, 0.3701], ["Ga", 0.6667, 0.3333, 0.3701], ["Ga", 0.8333, 0.6667, 0.3701], ["Ga", 0.8333, 0.1667, 0.3701], ["N", 0.1667, 0.6667, 0.3567], ["N", 0.3333, 1.0, 0.3567], ["N", 0.1667, 0.1667, 0.3567], ["N", 0.3333, 0.5, 0.3567], ["N", 0.5, 0.8333, 0.3567], ["N", 0.5, 0.3333, 0.3567], ["N", 0.6667, 0.6667, 0.3567], ["N", 0.8333, 1.0, 0.3567], ["N", 0.6667, 0.1667, 0.3567], ["N", 0.8333, 0.5, 0.3567], ["N", 0.0, 0.8333, 0.3567], ["N", 1.0, 0.3333, 0.3567], ["H", 0.3333, 1.0, 0.3353], ["H", 0.1667, 0.1667, 0.3353], ["H", 0.3333, 0.5, 0.3353], ["H", 0.5, 0.8333, 0.3353], ["H", 0.6667, 0.6667, 0.3353], ["H", 0.6667, 0.1667, 0.3353], ["H", 0.8333, 0.5, 0.3353], ["H", 0.0, 0.8333, 0.3353], ["H", 1.0, 0.3333, 0.3353], ["Ga", 0.0025, 0.507, 0.9993], ["Ga", 0.1696, 0.8437, 0.0005], ["Ga", 0.9989, 0.0009, 0.0018], ["Ga", 0.1699, 0.3386, 0.9998], ["Ga", 0.335, 0.671, 0.0003], ["Ga", 0.338, 0.1733, 0.0002], ["Ga", 0.5051, 0.505, 0.0013], ["Ga", 0.6707, 0.8396, 0.0009], ["Ga", 0.5004, 0.0082, 0.9988], ["Ga", 0.6749, 0.3318, 0.9967], ["Ga", 0.842, 0.6732, 0.998], ["Ga", 0.8319, 0.1646, 0.0028], ["N", 0.1705, 0.6745, 0.013], ["N", 0.3373, 0.0084, 0.0141], ["N", 0.1693, 0.1719, 0.0126], ["N", 0.3358, 0.5036, 0.014], ["N", 0.501, 0.8391, 0.0125], ["N", 0.508, 0.3384, 0.0122], ["N", 0.673, 0.671, 0.0126], ["N", 0.8348, 0.9999, 0.0159], ["N", 0.6665, 0.1677, 0.0147], ["N", 0.8353, 0.5035, 0.0121], ["N", 0.0016, 0.8362, 0.0145], ["N", 0.003, 0.3381, 0.0122], ["Ga", 0.1672, 0.668, 0.0541], ["Ga", 0.3343, 0.0011, 0.0545], ["Ga", 0.1671, 0.1673, 0.0542], ["Ga", 0.3336, 0.5005, 0.0546], ["Ga", 0.5002, 0.8349, 0.0539], ["Ga", 0.5022, 0.3338, 0.0536], ["Ga", 0.6687, 0.6675, 0.0539], ["Ga", 0.8332, 0.9995, 0.0555], ["Ga", 0.6656, 0.1668, 0.0545], ["Ga", 0.8328, 0.5002, 0.0533], ["Ga", 0.9997, 0.8329, 0.0546], ["Ga", 0.0006, 0.3344, 0.054], ["N", 0.0, 0.5, 0.0678], ["N", 0.1667, 0.8333, 0.0678], ["N", 0.0, 0.0, 0.0678], ["N", 0.1667, 0.3333, 0.0678], ["N", 0.3333, 0.6667, 0.0678], ["N", 0.3333, 0.1667, 0.0678], ["N", 0.5, 0.5, 0.0678], ["N", 0.6667, 0.8333, 0.0678], ["N", 0.5, 0.0, 0.0678], ["N", 0.6667, 0.3333, 0.0678], ["N", 0.8333, 0.6667, 0.0678], ["N", 0.8333, 0.1667, 0.0678], ["Ga", 0.0, 0.5, 0.1088], ["Ga", 0.1667, 0.8333, 0.1088], ["Ga", 0.0, 0.0, 0.1088], ["Ga", 0.1667, 0.3333, 0.1088], ["Ga", 0.3333, 0.6667, 0.1088], ["Ga", 0.3333, 0.1667, 0.1088], ["Ga", 0.5, 0.5, 0.1088], ["Ga", 0.6667, 0.8333, 0.1088], ["Ga", 0.5, 0.0, 0.1088], ["Ga", 0.6667, 0.3333, 0.1088], ["Ga", 0.8333, 0.6667, 0.1088], ["Ga", 0.8333, 0.1667, 0.1088], ["N", 0.1667, 0.6667, 0.1222], ["N", 0.3333, 1.0, 0.1222], ["N", 0.1667, 0.1667, 0.1222], ["N", 0.3333, 0.5, 0.1222], ["N", 0.5, 0.8333, 0.1222], ["N", 0.5, 0.3333, 0.1222], ["N", 0.6667, 0.6667, 0.1222], ["N", 0.8333, 1.0, 0.1222], ["N", 0.6667, 0.1667, 0.1222], ["N", 0.8333, 0.5, 0.1222], ["N", 0.0, 0.8333, 0.1222], ["N", 1.0, 0.3333, 0.1222], ["Ga", 0.1667, 0.6667, 0.1632], ["Ga", 0.3333, 1.0, 0.1632], ["Ga", 0.1667, 0.1667, 0.1632], ["Ga", 0.3333, 0.5, 0.1632], ["Ga", 0.5, 0.8333, 0.1632], ["Ga", 0.5, 0.3333, 0.1632], ["Ga", 0.6667, 0.6667, 0.1632], ["Ga", 0.8333, 1.0, 0.1632], ["Ga", 0.6667, 0.1667, 0.1632], ["Ga", 0.8333, 0.5, 0.1632], ["Ga", 0.0, 0.8333, 0.1632], ["Ga", 1.0, 0.3333, 0.1632], ["N", 0.0, 0.5, 0.1766], ["N", 0.1667, 0.8333, 0.1766], ["N", 0.0, 0.0, 0.1766], ["N", 0.1667, 0.3333, 0.1766], ["N", 0.3333, 0.6667, 0.1766], ["N", 0.3333, 0.1667, 0.1766], ["N", 0.5, 0.5, 0.1766], ["N", 0.6667, 0.8333, 0.1766], ["N", 0.5, 0.0, 0.1766], ["N", 0.6667, 0.3333, 0.1766], ["N", 0.8333, 0.6667, 0.1766], ["N", 0.8333, 0.1667, 0.1766], ["Ga", 0.0, 0.5, 0.2176], ["Ga", 0.1667, 0.8333, 0.2176], ["Ga", 0.0, 0.0, 0.2176], ["Ga", 0.1667, 0.3333, 0.2176], ["Ga", 0.3333, 0.6667, 0.2176], ["Ga", 0.3333, 0.1667, 0.2176], ["Ga", 0.5, 0.5, 0.2176], ["Ga", 0.6667, 0.8333, 0.2176], ["Ga", 0.5, 0.0, 0.2176], ["Ga", 0.6667, 0.3333, 0.2176], ["Ga", 0.8333, 0.6667, 0.2176], ["Ga", 0.8333, 0.1667, 0.2176], ["N", 0.1667, 0.6667, 0.231], ["N", 0.3333, 1.0, 0.231], ["N", 0.1667, 0.1667, 0.231], ["N", 0.3333, 0.5, 0.231], ["N", 0.5, 0.8333, 0.231], ["N", 0.5, 0.3333, 0.231], ["N", 0.6667, 0.6667, 0.231], ["N", 0.8333, 1.0, 0.231], ["N", 0.6667, 0.1667, 0.231], ["N", 0.8333, 0.5, 0.231], ["N", 0.0, 0.8333, 0.231], ["N", 1.0, 0.3333, 0.231], ["H", 0.3333, 1.0, 0.2524], ["H", 0.1667, 0.1667, 0.2524], ["H", 0.3333, 0.5, 0.2524], ["H", 0.5, 0.8333, 0.2524], ["H", 0.6667, 0.6667, 0.2524], ["H", 0.6667, 0.1667, 0.2524], ["H", 0.8333, 0.5, 0.2524], ["H", 0.0, 0.8333, 0.2524], ["H", 1.0, 0.3333, 0.2524], ["Al", 0.4387, 0.2983, 0.7718], ["O", 0.5079, 0.9208, 0.7569], ["O", 0.3383, 0.6522, 0.961], ["O", 0.7288, 0.2177, 0.6801], ["Ge", 0.128, 0.2682, 0.7583], ["Al", 0.16, 0.6669, 0.6445], ["O", 0.5004, 0.6939, 0.9126], ["O", 0.7726, 0.6019, 0.6242], ["Al", 0.5435, 0.2385, 0.8568], ["O", 0.4941, 0.5727, 0.862], ["Al", 0.2782, 0.9102, 0.831], ["O", 0.6141, 0.1615, 0.8821], ["Al", 0.021, 0.8629, 0.8328], ["O", 0.3821, 0.2694, 0.8613], ["O", 0.3924, 0.9221, 0.8037], ["O", 0.4348, 0.3012, 0.8079], ["O", 0.2139, 0.6495, 0.7352], ["O", 0.5018, 0.5192, 0.6258], ["O", 0.7915, 0.7359, 0.6698], ["O", 0.7237, 0.0564, 0.9207], ["Al", 0.8279, 0.9927, 0.6396], ["Ge", 0.3459, 0.3537, 0.9453], ["Al", 0.1727, 0.8951, 0.8928], ["Al", 0.5038, 0.6791, 0.9469], ["O", 0.632, 0.2482, 0.8234], ["O", 0.2869, 0.741, 0.6738], ["O", 0.3245, 0.4026, 0.6783], ["O", 0.1648, 0.0213, 0.9214], ["O", 0.3493, 0.2061, 0.9602], ["O", 0.1925, 0.0094, 0.8228], ["O", 0.7121, 0.3089, 0.9608], ["O", 0.4861, 0.5128, 0.9617], ["O", 0.0771, 0.3905, 0.7608], ["O", 0.8699, 0.4766, 0.911], ["O", 0.7761, 0.1102, 0.625], ["Al", 0.4659, 0.7872, 0.6778], ["O", 0.0072, 0.1163, 0.7741], ["O", 0.7259, 0.7705, 0.8701], ["Al", 0.7394, 0.0994, 0.8839], ["O", 0.8729, 0.897, 0.919], ["Ge", 0.7754, 0.5334, 0.7479], ["O", 0.153, 0.9731, 0.754], ["O", 0.2731, 0.5992, 0.6277], ["O", 0.8699, 0.4527, 0.7348], ["O", 0.3492, 0.1991, 0.7147], ["O", 0.8487, 0.0403, 0.6746], ["Al", 0.8906, 0.9134, 0.882], ["O", 0.4888, 0.0558, 0.6252], ["O", 0.8434, 0.4592, 0.8067], ["O", 0.7756, 0.0486, 0.7234], ["O", 0.9581, 0.9805, 0.9643], ["Al", 0.2801, 0.1887, 0.8308], ["O", 0.0264, 0.7557, 0.7142], ["O", 0.5005, 0.6662, 0.662], ["O", 0.1363, 0.5192, 0.9106], ["O", 0.5125, 0.8076, 0.7142], ["O", 0.045, 0.7053, 0.6673], ["Al", 0.3509, 0.4005, 0.8755], ["O", 0.5792, 0.9651, 0.6664], ["O", 0.6296, 0.4267, 0.7696], ["O", 0.2106, 0.3289, 0.6269], ["O", 0.2747, 0.1155, 0.6239], ["Al", 0.9645, 0.0939, 0.8092], ["O", 0.663, 0.6072, 0.8113], ["O", 0.112, 0.1836, 0.8308], ["O", 0.4892, 0.0425, 0.9604], ["Ge", 0.8791, 0.6685, 0.6884], ["O", 0.0994, 0.2151, 0.7212], ["Al", 0.5532, 0.744, 0.8792], ["Al", 0.8011, 0.9751, 0.9437], ["Al", 0.6475, 0.4155, 0.8119], ["O", 0.2614, 0.9803, 0.6723], ["Al", 0.6529, 0.1443, 0.6442], ["O", 0.4162, 0.0636, 0.8494], ["O", 0.1957, 0.3669, 0.959], ["O", 0.7109, 0.8279, 0.6247], ["Al", 0.673, 0.1442, 0.9472], ["Ge", 0.2466, 0.2526, 0.6979], ["O", 0.1141, 0.1257, 0.6757], ["Al", 0.3155, 0.9921, 0.6393], ["Ge", 0.6811, 0.6132, 0.8499], ["O", 0.5662, 0.9103, 0.8737], ["O", 0.7455, 0.5948, 0.7169], ["O", 0.0409, 0.9118, 0.8704], ["O", 0.0974, 0.7594, 0.8203], ["Ge", 0.9949, 0.8483, 0.7418], ["O", 0.8706, 0.682, 0.8435], ["O", 0.992, 0.0406, 0.6241], ["Ge", 0.9848, 0.4535, 0.8894], ["Al", 0.9613, 0.594, 0.831], ["Al", 0.1939, 0.8241, 0.6908], ["O", 0.7076, 0.3178, 0.6268], ["O", 0.8921, 0.6932, 0.96], ["Al", 0.7116, 0.0561, 0.6909], ["Al", 0.3199, 0.0329, 0.9417], ["Al", 0.8483, 0.3785, 0.6977], ["O", 0.8975, 0.2043, 0.8232], ["O", 0.6949, 0.8194, 0.7675], ["Al", 0.1772, 0.5199, 0.9446], ["O", 0.1802, 0.3587, 0.8711], ["Al", 0.7701, 0.7632, 0.7912], ["Al", 0.0684, 0.4881, 0.7334], ["O", 0.1784, 0.9091, 0.9648], ["O", 0.2199, 0.8246, 0.6226], ["Al", 0.155, 0.1581, 0.6402], ["O", 0.9972, 0.5318, 0.6259], ["O", 0.9105, 0.9096, 0.7214], ["O", 0.2561, 0.8398, 0.8673], ["O", 0.6557, 0.8214, 0.9619], ["Al", 0.7895, 0.2683, 0.8094], ["O", 0.0458, 0.7621, 0.9181], ["O", 0.8774, 0.0555, 0.8704], ["O", 0.8989, 0.9037, 0.8127], ["O", 0.0152, 0.522, 0.8563], ["O", 0.812, 0.4859, 0.6755], ["Al", 0.6531, 0.6665, 0.6448], ["Al", 0.3115, 0.0531, 0.7355], ["O", 0.4405, 0.1381, 0.7624], ["Al", 0.3687, 0.8008, 0.7348], ["O", 0.8758, 0.7084, 0.7664], ["Al", 0.3529, 0.5008, 0.6464], ["Al", 0.6489, 0.9003, 0.743], ["O", 0.3168, 0.9133, 0.7198], ["Al", 0.8287, 0.4909, 0.6387], ["O", 0.3051, 0.3245, 0.7602], ["O", 0.7913, 0.1055, 0.967], ["O", 0.0152, 0.4101, 0.7002], ["Ge", 0.0164, 0.8859, 0.9403], ["Al", 0.4449, 0.9774, 0.8782], ["Ge", 0.5175, 0.0457, 0.7826], ["Al", 0.9475, 0.064, 0.7058], ["O", 0.3813, 0.3829, 0.9114], ["O", 0.9047, 0.2744, 0.8809], ["O", 0.3568, 0.9801, 0.9099], ["O", 0.0407, 0.5384, 0.9611], ["O", 0.6979, 0.1503, 0.7814], ["Al", 0.9503, 0.6, 0.9368], ["O", 0.6488, 0.4386, 0.851], ["Al", 0.0184, 0.2358, 0.8574]]}, "definitions": "The barrier for holes is the channel's valence edge less the insulator's, and that for electrons is the insulator's conduction edge less the channel's. By our own rule, the glass's valence edge passes over one filled level for every 20 anions, which in oxides usually puts it 0.2 to 0.7 eV under the highest, and with nitrogen can put it further. Its conduction edge passes over up to as many empty levels that are spread over fewer than ten atoms.", "run_times": ["r²SCAN and HSE06 on the channel's crystal (4 atoms): 11 s on 16 vCPUs (Intel Xeon).", "melt, quench and vibrations of the glass with PET-MAD, 6 runs (117 atoms): 2,836 to 7,201 s each on 4 vCPUs (AMD EPYC).", "r²SCAN relaxation of the glass in the DFT code, 6 runs (117 atoms): 116 to 403 s each on 16 vCPUs (AMD EPYC, Intel Xeon).", "levels of the glass in the DFT code, once with HSE06 and twice with dielectric-dependent PBE0, 6 runs (117 atoms): 180 to 620 s each on 16 vCPUs (AMD EPYC, Intel Xeon).", "melt and quench of the insulator on the channel with PET-MAD, 10 runs (307 atoms): 769 to 2,313 s each on 16 vCPUs (AMD EPYC, Intel Xeon).", "r²SCAN relaxation of the stack in the DFT code, 10 runs (397 atoms): 311 to 1,126 s each on 16 vCPUs (AMD EPYC, Intel Xeon)."]}